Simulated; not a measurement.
{"formula": "SrZn2GaAl", "space_group": "Imm2", "property": "electric field gradients and quadrupole couplings", "method": {"name": "r²SCAN", "program": "dft", "known_error": "In our tests on 74 crystals, 83 quadrupole couplings of various elements lay typically 10% from the measured ones, and within 25% four times in five, though small ones can be far off."}, "notes": ["The gradients are for atoms at rest. Vzz is the tensor's principal value of largest size. A coupling is the size of eQVzz/h, for the isotope's tabulated quadrupole moment Q (Stone, IAEA, INDC(NDS)-0833, 2021). A site's number counts its element's sites in the structure's order."], "caution": "Some of these results are doubtful; see the notes after them.", "structure": {"cell": {"a": 4.269, "b": 4.291, "c": 11.053}, "sites": [["Sr", "2a", 0, 0, 0], ["Zn", "2a", 0, 0, 0.3833], ["Zn", "2b", 0, 0.5, 0.75], ["Ga", "2a", 0, 0, 0.6148], ["Al", "2b", 0, 0.5, 0.2507]], "relaxed_in": "r²SCAN", "starting_structure": "a calculated one from the Alexandria database"}, "values": {"sites": {"Sr": {"Vzz_1e21_V_per_m2": 2.47, "asymmetry": 0.07, "isotope": "87Sr", "quadrupole_coupling_size_MHz": 18.2, "highest_NQR_line_MHz": 3.03}, "Zn1": {"Vzz_1e21_V_per_m2": 1.39, "asymmetry": 0.49, "isotope": "67Zn", "quadrupole_coupling_size_MHz": 4.1, "highest_NQR_line_MHz": 1.18}, "Zn2": {"Vzz_1e21_V_per_m2": -1.91, "asymmetry": 0.75, "isotope": "67Zn", "quadrupole_coupling_size_MHz": 5.64, "highest_NQR_line_MHz": 1.55}, "Ga": {"Vzz_1e21_V_per_m2": -1.74, "asymmetry": 0.36, "isotope": "69Ga", "quadrupole_coupling_size_MHz": 7.18, "highest_NQR_line_MHz": 3.67}, "Al": {"Vzz_1e21_V_per_m2": -1.38, "asymmetry": 0.33, "Vzz_axis": "along c", "isotope": "27Al", "quadrupole_coupling_size_MHz": 4.9, "highest_NQR_line_MHz": 1.44}}}, "ground_state": {"method": "r²SCAN", "program": "dft", "energy_above_hull_meV_per_atom": 9, "magnetic_order": "none"}, "notes_on_the_results": {"notes": ["By Löwdin's projections, Al's p orbital along the axis of Vzz holds 0.89 electrons, and the two across it 0.87 each on average. These counts move charge from anions to cations, so they compare only between sites with like neighbours, and to about 0.03 electron. In our tests an imbalance of under 0.2 electron followed the gradient poorly.", "At Sr, Zn1, Zn2 and Ga, a coarser mesh of k-points may change the gradient by up to a quarter, or by 0.04 × 10²¹ V/m² where it is small."]}, "run_times": {"this_property": ["r²SCAN single point with electric field gradients (5 atoms, 3,840 k-points): 22 s on 16 vCPUs (AMD EPYC).", "r²SCAN single point with electric field gradients (5 atoms, 1,944 k-points): 37 s on 4 vCPUs (AMD EPYC).", "r²SCAN single point (5 atoms, 864 k-points): 22 s on 4 vCPUs (AMD EPYC).", "Together these used 9.8 vCPU-minutes."]}}